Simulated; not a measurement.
{"formula": "WMoO6", "space_group": "Amm2", "property": "point defect", "of": {"defect": "Nb on Mo's site"}, "method": {"name": "DD-RSH-CAM supercell at one k-point, with the atoms held where r²SCAN left them after a search in PBEsol, and corrected for its size", "program": "VASP 6.6.1, with our DFT code for the band gap and the permittivities, and pydefect 0.10.1 for the correction", "known_error": "Four deep acceptors' levels were 0.4 to 1.2 eV deeper than measured."}, "notes": ["Charges from +3 to −1 were calculated, in a supercell of 64 atoms whose images lie 10.7 Å apart. There, at one mean-value k-point, away from Γ, VASP relaxed 16 defect structures with PBEsol, and then, with r²SCAN, the best at each charge that the defect held. A relaxation stops, often at its first step in the second functional, once it is predicted to gain under 4 meV more in the first or 8 meV in the second, and that gain is counted. One that runs out of steps may have up to 50 meV left. The size correction (after Kumagai and Oba) uses a static permittivity of 9 to 176 by axis.", "Where Nb has a partly filled d or f shell, its levels are less sure, since its structures and spins are r²SCAN's, and a hybrid too can misplace such a shell.", "Only the nearest neighbours are listed, so longer bonds may be left out.", "The remaining notes are on the crystal's structure and ground state.", "The gap in r²SCAN is typically 20 to 30% too narrow, by our tests."], "caution": "Some of these results are doubtful; see the notes after them.", "values": {"host_band_gap_eV": 3.64, "stable_charges": null, "transition_levels": [{"charges": "+2/-1", "above_valence_band_eV": null, "below_conduction_band_eV": null}]}, "structure": {"cell": {"a": 7.364, "b": 5.512, "c": 5.559}, "sites": [["W", "2a", 0, 0, 0], ["Mo", "2b", 0.5, 0, 0.1482], ["O", "4c", 0.2509, 0, 0.0693], ["O", "4d", 0, 0.2455, 0.7965], ["O", "4e", 0.5, 0.2443, 0.3425]], "relaxed_in": "r²SCAN", "starting_structure": "a calculated one from the Materials Project"}, "ground_state": {"method": "r²SCAN", "program": "our DFT code", "energy_above_hull_meV_per_atom": 7, "magnetic_order": "none"}, "notes_on_the_results": {"notes": ["VASP then ran DD-RSH-CAM on five of the defect's structures and on the perfect cell, with the atoms held. Those are the states that were stable in r²SCAN or might become so, and the hybrid hasn't tested any other charge. The valence-band top is the perfect cell's highest level, moved by r²SCAN's step from its k-point to the true top, and the gap of 3.6 eV is DD-RSH-CAM's by our DFT code. These values leave out spin–orbit coupling, which narrows the ground state's gap by 0.07 eV. DD-RSH-CAM's share of exact exchange falls from 100% at short range to 20% at long range, which is the inverse of the crystal's electronic permittivity, and is half way between at 0.4 Å. Where a band edge is made of d levels whose shell isn't full, DD-RSH-CAM's gap can be far too wide: by 1 to 3 eV in the monoxides from MnO to NiO (Liu et al., 2020, J. Phys.: Condens. Matter 32, 015502). In our tests it is 0.7 eV too wide in TiO₂, whose shell is empty, and in LiCoO₂, whose cobalt has no moment, it is 6.5 eV where HSE06 gives 4.2.", "The study in r²SCAN has these doubts. The closed shell at a charge of +1 came out unstable beside a stable open one, from whose structure it wasn't started. So a lower form or spin of it may have been missed, and its energy and levels aren't settled. The hybrid ran only on its structures, so a level beside a charge of +1 isn't settled here either.", "As the Fermi level rises through the gap, the defect's charge seems to go from +2 to −1. (+2/−1) isn't settled, and came out 1.84 eV above the valence-band top and 1.79 eV below the conduction-band bottom. It takes more than one electron at once (negative U), and there the charge +1 lies 0.60 eV higher and 0 lies 0.29 eV higher.", "Counting from the valence-band top, the study from r²SCAN's energies, in HSE06's gap of 2.7 eV, has (+2/−1) at 1.04 eV. That puts (+2/−1) 1.69 eV below HSE06's conduction-band bottom. Not all of that study's levels are settled.", "At a charge of −1, it has 4 O at 1.82 to 1.96 Å, where Mo had 4 O at 1.73 to 1.89 Å. At a charge of +2, with one unpaired electron and 90% of the atoms' spin on two O, it has 6 O at 1.86 to 2.19 Å, where Mo had 4 O at 1.73 to 1.89 Å, and lies 0.6 Å off the site, and one O atom has moved 1.3 Å off its site.", "At a charge of 0, DD-RSH-CAM leaves a force of 2.6 eV/Å, net of any in the perfect cell, on an atom of a localised state that misses being stable by 0.29 eV, so that state might gain up to some tenths of an eV by relaxing.", "Another form of this crystal is 4 meV per atom lower, so this one may be unstable to a distortion that this supercell can't hold."]}, "run_times": {"this_property": ["Our DFT code, r²SCAN DFPT permittivity and Born charges with their ground state (8 atoms, 128 k-points, further k-points of its own for the field's response): 12 s on 16 vCPUs (AMD EPYC).", "Our DFT code, RPA@r²SCAN dielectric matrix at one q-point with its ground state (8 atoms, 4 k-points, 1,013 empty bands, 150 eV screening cutoff): 10 s on 16 vCPUs (AMD EPYC).", "Our DFT code, DD-RSH-CAM single point (8 atoms, 72 k-points): 21 s on 16 vCPUs (AMD EPYC).", "Our DFT code, DD-RSH-CAM's screened stand-in single point with band energies (8 atoms, 72 k-points, bands at 2 k-points): 33 s on 16 vCPUs (AMD EPYC).", "Our DFT code, r²SCAN single point (8 atoms, 72 k-points): 5 s on 4 vCPUs (AMD EPYC).", "Our DFT code, HSE06 single point with band energies (8 atoms, 72 k-points, bands at 2 k-points): 24 s on 16 vCPUs (AMD EPYC).", "Our DFT code, r²SCAN single point with band energies (8 atoms, 200 k-points, bands at 4 k-points): 11 s on 4 vCPUs (AMD EPYC).", "Our DFT code, r²SCAN DFPT Γ-point phonons, permittivity and Born charges with their ground state (8 atoms, 128 k-points, further k-points of its own for the field's response): 18 s on 16 vCPUs (AMD EPYC).", "Our DFT code, r²SCAN DFPT Γ-point phonons with their ground state (8 atoms, 512 k-points): 22 s on 16 vCPUs (AMD EPYC).", "pydefect, finite-size charge corrections, 28 runs: 3 to 5 s each on 4 vCPUs (AMD EPYC), summing to 1.7 min.", "Its runs, timed or not, include those on the perfect crystal, and the semilocal search for the defect's structures."]}}